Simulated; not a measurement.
{"formula": "Mg2Mo3O8", "space_group": "P6_3mc", "property": "a calculation that gave no result", "of": {"calculation": "a slab", "settings": {"faces": 3, "most_electrons": 4050, "hybrid_electrons": 1800, "states": true, "thickness": 12, "hybrid": true}, "face": "(1 0 -1 2)", "cut": "2 of 2"}, "method": {"name": "a slab, for the crystal as relaxed in r²SCAN+U (U = 2.7 eV on Mo)", "program": "dft"}, "notes": ["The remaining notes are on the crystal's structure and ground state.", "In our tests on oxides, the gap in r²SCAN with a U missed measured ones by 0.5 eV on average, and was about as often too wide as too narrow.", "A U works against bonds between atoms of Mo or W, and favours moments in their place: in our tests with r²SCAN, it removed the pairs of MoO₂'s measured structure, and took the real La₂Mo₂O₇ from 9 to 67 meV per atom above the hull. This crystal has such bonds, so its energy above the hull is probably too high."], "structure": {"cell": {"a": 5.764, "c": 9.909}, "sites": [["Mg", "2b", "1/3", "2/3", 0], ["Mg", "2b", "1/3", "2/3", 0.4347], ["Mo", "6c", 0.1456, 0.8544, 0.6964], ["O", "2a", 0, 0, 0.0532], ["O", "2b", "1/3", "2/3", 0.8021], ["O", "6c", 0.1678, 0.8322, 0.3129], ["O", "6c", 0.4873, 0.5127, 0.5801]], "relaxed_in": "r²SCAN+U (U = 2.7 eV on Mo)", "starting_structure": "a measured one from the Crystallography Open Database"}, "ground_state": {"method": "r²SCAN+U", "program": "dft", "energy_above_hull_meV_per_atom": 68, "magnetic_order": "none"}, "notes_on_the_results": {"notes": ["The slab of (1 0 -1 2) gave no values. A run needed more time or memory than it was given."]}, "run_times": {"this_calculation": ["The learned potential PET-OMat, first guess at the structure, which DFT may not use (26 atoms): 12 s on 4 vCPUs (AMD EPYC).", "The learned potential PET-OMat, screening and relaxations of candidate slabs, 6 runs: from 12 s (at most 128 atoms) to 6.1 min (at most 200 atoms, 7 faces) on 16 vCPUs, summing to 16 min.", "r²SCAN+U single point, 12 runs: from 12 s (26 atoms, 72 k-points) to 15 min (78 atoms, 100 k-points, cell with vacuum) on 16 vCPUs, summing to 51 min.", "r²SCAN+U single point, 3 runs (26 atoms): from 15 s (48 k-points) to 51 s (105 k-points) on 4 vCPUs (AMD EPYC), summing to 1.7 min.", "r²SCAN+U single point, 7 runs (cell with vacuum): from 38 min (182 atoms, 8 k-points) to 3.0 h (182 atoms, 30 k-points) on 32 vCPUs, summing to 13 h.", "r²SCAN+U single point, with its SCF unconverged, 6 runs (cell with vacuum): from 18 min (156 atoms, 8 k-points) to 80 min (156 atoms, 40 k-points) on 32 vCPUs, summing to 4.4 h.", "r²SCAN+U single point, out of memory, 2 runs (156 atoms, 40 k-points, cell with vacuum): 28 to 62 s each on 32 vCPUs.", "r²SCAN+U relaxation in a fixed cell, 4 runs (cell with vacuum): from 6.8 min (78 atoms, 6 k-points, 10 steps) to 37 min (130 atoms, 12 k-points, 7 steps) on 16 vCPUs (AMD EPYC), summing to 86 min.", "r²SCAN+U single point with band energies, 2 runs (130 atoms, 15 k-points, bands at 18 k-points, cell with vacuum): 6.3 to 10 min each on 32 vCPUs (AMD EPYC).", "r²SCAN+U single point with band energies (26 atoms, 48 k-points, bands at 1 k-point): 18 s on 4 vCPUs (AMD EPYC).", "HSE06 single point with band energies (26 atoms, 48 k-points, bands at 1 k-point): 38 s on 16 vCPUs (AMD EPYC).", "HSE06 single point, 2 runs (78 atoms, 6 k-points, cell with vacuum): 21 to 26 min each on 16 vCPUs (AMD EPYC).", "Together these used 625 vCPU-hours."]}}